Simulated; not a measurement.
{"formula": "Ca6SiN2", "space_group": "C2/m", "property": "magnetic ground state among collinear orders", "method": {"name": "r²SCAN+rVV10", "program": "dft", "known_error": "On insulators without a U in our tests, it told rightly whether a magnet has a net moment or is an antiferromagnet in 124 of 135, missed measured ordered moments by 0.4 μB on average, and gave an order to 9 of 22 that really have none. Its competing phases and elements may have used any of our builds. Put on one zero, their energies agreed within 0.13 meV per atom in nine of ten, but about one magnetic run in fifty ended in another state."}, "notes": ["The moments are spins alone, and a site's is that within a sphere whose radius is about 0.4 of its atom's shortest bond.", "A label such as Ca1 counts that element's sites, in the structure's order."], "caution": "Some of these results are doubtful; see the notes after them.", "structure": {"cell": {"a": 12.378, "b": 4.926, "c": 8.738, "beta": 121.75}, "sites": [["Ca", "4i", 0.025, 0, 0.6862], ["Ca", "4i", 0.2878, 0, 0.4168], ["Ca", "4i", 0.3389, 0, 0.8944], ["Si", "2a", 0, 0, 0], ["N", "4i", 0.1771, 0, 0.5841]], "relaxed_in": "r²SCAN+rVV10", "starting_structure": "a calculated one from the Alexandria database"}, "values": {"magnetic_order": "antiferromagnetic", "kind_of_order_is_decided_in_this_method": true, "net_moment_μB_per_formula_unit": 0.0, "site_moments_μB": {"Ca1": [0.03, -0.03], "Ca2": [0.01, -0.01], "Ca3": [0.01, -0.01], "N": [0.02, -0.02]}, "list_of_orders": [{"order": "the ground state's order (spins opposed in all of the Ca1–N pairs at 2.39 Å, none at 2.46 Å and none of the N–N pairs at 3.78 Å)", "energy_meV_per_magnetic_atom": -18.3}, {"order": "spins opposed in all of the Ca1–N pairs at 2.39 Å, all at 2.46 Å, half of the N–N pairs at 3.78 Å and all of the Ca1–Ca3 pairs at 4.71 Å", "energy_meV_per_magnetic_atom": -14.6}, {"order": "spins opposed in all of the Ca1–N pairs at 2.39 Å, none at 2.46 Å and all of the N–N pairs at 3.78 Å", "energy_meV_per_magnetic_atom": -11.6}, {"order": "parallel spins", "energy_meV_per_magnetic_atom": 0}]}, "ground_state": {"method": "r²SCAN+rVV10", "program": "dft", "energy_above_hull_meV_per_atom": 81}, "notes_on_the_results": {"notes": ["By their coarse meshes of k-points, the list's energies can be several meV off.", "Spins are opposed in all of the Ca1–N pairs at 2.37 Å and in none at 2.47 Å. Each spin is spread over several atoms or lies between them. The spin density's absolute value adds up to 1.36 μB per formula unit, and the moments within atomic spheres, without their signs, to 0.13. The state that counts as parallel spins has a net moment of 1.71 μB per formula unit.", "This is the lowest state found from 21 collinear starts. The list's distances and energies, per magnetic atom, are from rougher runs with fewer k-points, on the structure relaxed from parallel spins. With the two compared states relaxed and with the full k-points, this state lies 18.0 meV per magnetic atom below parallel spins. Most of the moment lies outside the spheres of the atoms that count as magnetic, so these energies aren't couplings between those atoms' spins. The list leaves out the starts that lost their opposed spins, or that were compared only on other k-points, and some higher states. The atoms that count as magnetic here are 1/3 of the Ca and all of the N."]}}